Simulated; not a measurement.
{"formula": "NbBe12", "space_group": "I4/mmm", "property": "electric field gradients and quadrupole couplings", "method": {"name": "r²SCAN", "program": "dft", "known_error": "In our tests on 74 crystals, 83 quadrupole couplings of various elements lay typically 10% from the measured ones, and within 25% four times in five, though small ones can be far off."}, "notes": ["The gradients are for atoms at rest. Vzz is the tensor's principal value of largest size. A coupling is the size of eQVzz/h, for the isotope's tabulated quadrupole moment Q (Stone, IAEA, INDC(NDS)-0833, 2021). A site's number counts its element's sites in the structure's order."], "values": {"sites": {"Nb": {"Vzz_1e21_V_per_m2": -1.65, "asymmetry": 0.0, "Vzz_axis": "along c", "isotope": "93Nb", "quadrupole_coupling_size_MHz": 12.7, "highest_NQR_line_MHz": 2.12}, "Be1": {"Vzz_1e21_V_per_m2": 0.15, "asymmetry": 0.55, "isotope": "9Be", "quadrupole_coupling_size_MHz": 0.192, "highest_NQR_line_MHz": 0.101}, "Be2": {"Vzz_1e21_V_per_m2": 0.25, "asymmetry": 0.48, "isotope": "9Be", "quadrupole_coupling_size_MHz": 0.323, "highest_NQR_line_MHz": 0.167}, "Be3": {"Vzz_1e21_V_per_m2": 0.2, "asymmetry": 0.53, "isotope": "9Be", "quadrupole_coupling_size_MHz": 0.25, "highest_NQR_line_MHz": 0.131}}}, "structure": {"cell": {"a": 7.331, "c": 4.189}, "sites": [["Nb", "2a", 0, 0, 0], ["Be", "8f", 0.25, 0.25, 0.25], ["Be", "8i", 0.3522, 0, 0], ["Be", "8j", 0.2828, 0.5, 0]], "relaxed_in": "r²SCAN", "starting_structure": "a calculated one from the Materials Project"}, "ground_state": {"method": "r²SCAN", "program": "dft", "energy_above_hull_meV_per_atom": 0, "magnetic_order": "none"}, "notes_on_the_results": {"notes": ["By Löwdin's projections, Nb's d orbitals hold 4.14 electrons, and dxy + dx²−y² − (dxz + dyz)/2 − dz² is −0.03, with z along the axis of Vzz. These counts move charge from anions to cations, so they compare only between sites with like neighbours, and to about 0.03 electron. A positive imbalance makes Vzz more positive, but uneven p orbitals, which aren't counted, often outweigh it.", "At Be1, Be2 and Be3, a coarser mesh of k-points may change the gradient by up to a quarter, or by 0.04 × 10²¹ V/m² where it is small."]}, "run_times": {"this_property": ["r²SCAN single point with electric field gradients (13 atoms, 2,048 k-points): 5 s on 16 vCPUs (AMD EPYC).", "r²SCAN single point with electric field gradients (13 atoms, 768 k-points): 7 s on 4 vCPUs (AMD EPYC).", "r²SCAN single point (13 atoms, 768 k-points): 8 s on 4 vCPUs (AMD EPYC).", "Together these used 2.3 vCPU-minutes."]}}